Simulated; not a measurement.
{"formula": "SnTe2", "space_group": "I-42d", "property": "band gap", "method": {"name": "HSE06, without phonons or spin–orbit coupling, but for the values that name the coupling", "program": "dft", "known_error": "In our tests on 27 semiconductors to which it gave under 1 eV, HSE06 missed the measured gap by 0.2 eV on average."}, "notes": ["HSE06's band edges were sought on its k-mesh, at points where the ground state's bands lie at or near their edges, and where its own levels pointed to a narrower gap. So a place that symmetry doesn't fix is usually taken from those bands, and is only rough.", "The change that spin–orbit coupling makes to the gap is from HSE06 made self-consistent with it.", "In our tests on 16 gaps under 4 eV, HSE06 with the coupling was 0.2 eV narrower than measured on average, and it can be 1 eV narrower in an ionic crystal.", "Coordinates of k are in the reciprocal axes of the conventional cell."], "values": {"band_gap_eV": 0.97, "gap_type": "indirect", "valence_top_at": "Γ", "conduction_bottom_at": "near k = (0, 0, 0.89)", "least_direct_gap_eV": 1.42, "least_direct_gap_at": "Γ", "band_gap_with_spin_orbit_eV": 0.74, "least_direct_gap_with_spin_orbit_eV": 1.04}, "structure": {"cell": {"a": 6.184, "c": 11.783}, "sites": [["Sn", "4a", 0, 0, 0], ["Te", "8d", 0.2852, 0.25, 0.125]], "relaxed_in": "r²SCAN+rVV10", "starting_structure": "a calculated one from the Open Quantum Materials Database"}, "ground_state": {"method": "r²SCAN+rVV10", "program": "dft", "energy_above_hull_meV_per_atom": 64, "band_gap_eV": 0.58, "band_gap_with_spin_orbit_eV": 0.4, "magnetic_order": "none"}, "notes_on_the_results": {"notes": ["The remaining notes are on the crystal's structure and ground state.", "Another structure of this formula, one built by analogy with a form of SnS₂, in space group P6_3mc, lies 21 meV per atom below the crystal."]}, "run_times": {"this_property": ["HSE06 single point with band energies, 2 runs (6 atoms): 16 s (16 k-points, bands at 2 k-points) and 23 s (75 k-points, bands at 4 k-points) on 16 vCPUs (Intel Xeon).", "HSE06+SOC single point with band energies (6 atoms, 16 k-points, bands at 2 k-points): 56 s on 16 vCPUs (Intel Xeon).", "Together these used 25 vCPU-minutes."]}}